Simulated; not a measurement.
{"formula": "NbB2", "space_group": "P6/mmm", "property": "relaxed structure and ground state", "method": {"name": "optB88-vdW", "program": "VASP 6.6.1", "in_general": "The crystal is relaxed with density functional theory in VASP, a plane-wave PAW code, using optB88-vdW, a nonlocal van der Waals functional, with spin. DFT starts from a learned potential's guess (PET-MAD or PET-OMat) where that lies near the starting structure, and from the starting structure too where the guess goes far. A few collinear magnetic orders are tried wherever a moment survives, and the relaxation keeps the starting symmetry unless such an order lowers it. All this is at 0 K, for perfectly ordered crystals, without zero-point energy, spin–orbit coupling or a Hubbard U. VASP gives the energies, forces and stresses, and our own optimiser moves the atoms and the cell, with the stress corrected for the finite cutoff."}, "values": {"volume_Å3_per_atom": 9.34, "density_g_per_cm3": 6.78, "formation_energy_eV_per_atom": -0.683, "band_gap_eV": 0.0, "magnetic_order": "none"}, "structure": {"cell": {"a": 3.104, "c": 3.359}, "sites": [["Nb", "1a", 0, 0, 0], ["B", "2d", "1/3", "2/3", 0.5]], "relaxed_in": "optB88-vdW", "starting_structure": "a calculated one from the Materials Project", "before_relaxation": {"space_group": "P6/mmm", "cell": {"a": 3.111, "c": 3.345}, "sites": [["Nb", "1a", 0, 0, 0], ["B", "2d", "1/3", "2/3", 0.5]]}}, "notes_on_the_results": {"notes": ["Relaxed NbB₂: space group P6/mmm, 3 atoms in the primitive cell, 9.34 Å³ per atom, 6.78 g/cm³", "Neighbours: Nb has 12 B at 2.46 Å and 8 Nb (6 at 3.10 and 2 at 3.36 Å). B has 3 B at 1.79 Å and 6 Nb at 2.46 Å.", "Formation energy: −0.683 eV per atom, from bcc Nb (space group Im-3m) and α-rhombohedral B (space group R-3m).", "Magnetism: no moments. No lower state came from starting with parallel spins.", "Band gap (optB88-vdW): none, so it is a metal. The density of states at the Fermi level, averaged over about 0.1 eV, is 0.36 per eV per atom."]}, "run_times": {"this_calculation": ["VASP, optB88-vdW single point, 3 runs (3 atoms, light settings): from 12 s (10×10×10 k-mesh) to 20 s (6×6×6 k-mesh, spin-polarised) on 16 vCPUs (AMD EPYC), summing to 46 s.", "The learned potential PET-OMat, finite-difference Hessian to precondition DFT's relaxation, 2 runs (3 atoms): 8 to 9 s each on 4 vCPUs (Intel Xeon).", "VASP, optB88-vdW relaxation, 2 runs (3 atoms): 39 s (900 k-points, 4 steps) and 67 s (4,624 k-points, 3 steps) on 16 vCPUs (AMD EPYC).", "VASP, optB88-vdW single point with band energies (3 atoms, 2,028 k-points, bands at 317 k-points): 28 s on 16 vCPUs (AMD EPYC).", "Together these used 49 vCPU-minutes."]}}